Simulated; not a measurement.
{"formula": "MgNiAu2", "space_group": "P4/mmm", "property": "electric field gradients and quadrupole couplings", "method": {"name": "r²SCAN", "program": "our DFT code", "known_error": "These runs use's own PAW data, which differ from the ground state's."}, "notes": ["The gradients are for atoms at rest. Vzz is the tensor's principal value of largest size. A coupling is the size of eQVzz/h, for the isotope's tabulated quadrupole moment Q (Stone, IAEA, INDC(NDS)-0833, 2021).", "Spin–orbit coupling is left out, which can move the gradients at and beside Au. In our tests it moved some heavy elements' by next to nothing, and Bi's in Bi₂Se₃ by over half."], "caution": "Some of these results are doubtful; see the notes after them.", "structure": {"cell": {"a": 4.03, "c": 3.755}, "sites": [["Mg", "1a", 0, 0, 0], ["Ni", "1c", 0.5, 0.5, 0], ["Au", "2e", 0, 0.5, 0.5]], "relaxed_in": "r²SCAN", "starting_structure": "a calculated one from the Alexandria database"}, "values": {"sites": {"Mg": {"Vzz_1e21_V_per_m2": 0.23, "asymmetry": 0.0, "isotope": "25Mg", "quadrupole_coupling_size_MHz": 1.11, "highest_NQR_line_MHz": 0.334}, "Ni": {"Vzz_1e21_V_per_m2": -1.69, "asymmetry": 0.0, "isotope": "61Ni", "quadrupole_coupling_size_MHz": 6.64, "highest_NQR_line_MHz": 3.32}, "Au": {"Vzz_1e21_V_per_m2": -13.1, "asymmetry": 0.65, "Vzz_axis": "at right angles to c", "isotope": "197Au", "quadrupole_coupling_size_MHz": 174, "highest_NQR_line_MHz": 92.7}}}, "ground_state": {"method": "r²SCAN", "program": "our DFT code", "energy_above_hull_meV_per_atom": 52, "magnetic_order": "none"}, "notes_on_the_results": {"notes": ["By Löwdin's projections in our DFT code, Au's d orbitals hold 9.76 electrons, and dxy + dx²−y² − (dxz + dyz)/2 − dz² is +0.03, with z along the axis of Vzz. These counts move charge from anions to cations, so they compare only between sites with like neighbours, and to about 0.03 electron. A positive imbalance makes Vzz more positive, but uneven p orbitals, which aren't counted, often outweigh it.", "The gradient at Au is less sure than the known error says. Those of linear gold(I) were 11 to 38% too small, and those of square-planar gold(III) up to 1.9 mm/s off, most of all where the measured one is near zero.", "The gradient at Ni is less sure than the known error says. In our repeats of gradients over 0.3 × 10²¹ V/m² that passed our other checks, our DFT code's and VASP's sizes differed by over a quarter at 17 of 48 sites of Ni, against 4% of the sites of most other elements.", "At Mg and Ni, a coarser mesh of k-points may change the gradient by up to a quarter, or by 0.04 × 10²¹ V/m² where it is small."]}, "run_times": {"this_property": ["Our DFT code, r²SCAN single point with electric field gradients (4 atoms, 16,000 k-points): 85 s on 4 vCPUs (Intel Xeon).", "Our DFT code, r²SCAN single point with electric field gradients on a coarser k-mesh as a check (4 atoms, 6,000 k-points): 47 s on 4 vCPUs (Intel Xeon).", "Our DFT code, r²SCAN single point (4 atoms, 3,528 k-points): 27 s on 4 vCPUs (AMD EPYC).", "Together these used 11 vCPU-minutes."]}}